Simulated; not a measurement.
{"step": "Al(N(CH3)2)(iPr-amd)* → Al(iPr-amd)* + N(CH3)2*", "abbreviations": {"iPr-amd": "N,N'-diisopropylacetamidinate, C8H17N2"}, "face": "NiAl(110)", "about": "Part of a network of reactions for the thermal atomic layer deposition of NiAl on itself. The slab was cut from the crystal at rev-vdW-DF2's lattice (a = 2.881 Å), and is 6.2 Å thick, with its lowest 50% of atoms held and Al and Ni outermost. In rev-vdW-DF2 it had the lowest surface energy of 8 endings of 5 low-index faces that aren't polar, each in its smallest cell, at chemical potentials midway between those of the film's equilibria with its two neighbouring solids. In rev-vdW-DF2's tests of this slab with Cl, CO and an adatom, a finer k-mesh than the energies' moved an energy of adsorption by up to 0.02 eV (1.2%), a wider cell (where the site was the same) by 0.01 eV (1.1%), and more held layers by 0.04 eV (2.9%), where the percentages are of those energies' mean size.", "method": "Plane-wave PAW DFT in our DFT code. rev-vdW-DF2 made the structures and vibrations, from starts that learned potentials proposed, and r²SCAN+rVV10, optB88-vdW and RPBE are single points on those structures. optB88-vdW is close kin to rev-vdW-DF2, so their agreement shows little, and RPBE has no dispersion, so it binds large fragments too weakly. A star marks what is adsorbed. Each fragment is alone in its cell on a clean face, where a film that grows is crowded and rough. Energies are electronic, with no zero-point energy unless they say so. The slab is Al56Ni56, with its lowest 56 atoms held, in a cell of 1.64 nm² by 25 Å, with a dipole correction. Its k-mesh is 2×2 shifted for structures and 3×3 for energies, which are extrapolated from a Gaussian smearing of 0.2 eV. Each energy had a search for lower electronic states. rev-vdW-DF2's also tested for a magnet, and the other methods have spin only where it found one. Wavenumbers are with the slab held still, so by the reduced mass the stretch of a bond to one of its atoms is too low, by up to about half where that atom is much the lighter. Reactants and products are each at their lowest found, and apart, from runs that aren't among those timed here. Atoms count as bonded within 1.22 times the sum of their covalent radii plus 0.1 Å, and hollows of different stacking aren't told apart.", "search": "The learned potential PET-MAD began 18 scans and 40 guesses with the bonds half made, and refined the lowest, which it also tried at 24 other places. Another learned potential climbed from 32 copies of the lowest tops. DFT tried 5 of the lowest paths, and a lower one may exist. Moves between sites and conformers are taken to be faster than the step. One calculator jumped between all these structures, which is the likely cause of any warning on its trajectory's energy.", "known_errors": ["Against 15 barriers of small molecules on Ru, Rh, Ir and NiAl, derived from measurements (three are those of functionals that match molecular beams, one of them RPBE), the mean absolute error was 0.41 eV (46% of the mean size) in rev-vdW-DF2, 0.50 (55%) in r²SCAN+rVV10, 0.35 (39%) in optB88-vdW and 0.16 (18%) in RPBE. On average rev-vdW-DF2 put the 7 from the gas 0.56 eV (77%) too low, the 5 splittings on the surface 0.29 eV (31%) too low and the 3 recombinations 0.28 eV (22%) too high. In rev-vdW-DF2, 29 differences between them of over 0.2 eV (0.87 on average) were 58% off, and 86% had the right sign. So rev-vdW-DF2 missed our pass mark (0.2 eV and 25%, with differences under 50% off and 85% right in sign). RPBE met it. Trends between faces are barely tested. No measured case had a halogen, a precursor or a large ligand, or was on Mo or a silicide.", "In all 26 whole reactions that were checked against tabulated enthalpies (of metal halides, carbonyls and RuO₄), all four methods put the way from the gaseous precursor to the film too far uphill, by a mean 1.6 to 1.9 eV a molecule (47% to 57% of the mean size). Their spread doesn't show this error, and how it's shared among the steps is unknown.", "A random 162 steps were searched again on PET-MAD alone, about three times as hard and from another seed. In rev-vdW-DF2 its top was over 0.1 eV lower (about 14% of a typical barrier) in 24, and that much higher in 11. Only 10 of the lower ones were converged saddles that lead to the products, and those were at most 0.5 eV lower.", "As a test of the program alone, VASP made r²SCAN+rVV10 single points on the same structures for 1099 steps of smaller fragments without spin. Its barriers differed from our DFT code's by a mean 0.004 eV (0.6% of their mean size), and by at most 0.03."], "outcome": "The top is a saddle that was converged on DFT's forces, with a negative curvature along its mode. DFT relaxations from its two sides gave the structures before and after it. Those could stop at 0.05 eV/Å, so either may be a shelf and no true minimum. The saddle's mode hardly changes the reacting Al–N distance, so it's mainly another motion, such as a turn, a slide or an approach to the slab.", "top_above_the_reactants_eV": {"rev-vdW-DF2": 1.02, "r²SCAN+rVV10": 1.04, "optB88-vdW": 1.05, "RPBE": 1.01, "range": "0.04 eV, 4% of their mean size (0.03 eV without RPBE)"}, "reaction_energy_eV": {"rev-vdW-DF2": 0.7, "r²SCAN+rVV10": 0.73, "optB88-vdW": 0.75, "RPBE": 0.46, "range": "0.29 eV, 44% of their mean size (0.05 eV without RPBE)", "signs": "agree"}, "rates": {"about": "By transition-state theory, at kT/h over the highest in free energy of the top and the two sides, with no tunnelling, diffusion or count of equivalent paths. Where two fragments meet, a constant is per site, and is to be multiplied by both coverages. The adsorbate's atoms vibrate harmonically on a rigid slab, with imaginary modes and those under 50 cm⁻¹ raised to that, which understates the entropy of what is loosely bound.", "°C": [200, 300, 400], "forward": {"rev-vdW-DF2_zero_point_change_to_the_top_eV": -0.05, "rev-vdW-DF2_prefactor_over_the_top_at_300_°C_per_s": "1.3e+13", "log10_rate_constant_per_s": {"rev-vdW-DF2": [2.8, 4.6, 5.9], "r²SCAN+rVV10": [2.5, 4.4, 5.7], "optB88-vdW": [2.4, 4.3, 5.7], "RPBE": [2.9, 4.7, 6.0], "range": [0.5, 0.4, 0.3], "range_without_RPBE": [0.4, 0.3, 0.2]}}, "backward": {"rev-vdW-DF2_zero_point_change_to_the_top_eV": 0.0, "rev-vdW-DF2_prefactor_over_the_top_at_300_°C_per_s": "8.9e+11", "log10_rate_constant_per_s": {"rev-vdW-DF2": [8.5, 9.1, 9.5], "r²SCAN+rVV10": [8.6, 9.2, 9.6], "optB88-vdW": [8.7, 9.3, 9.7], "RPBE": [6.1, 7.1, 7.8], "range": [2.6, 2.2, 1.9], "range_without_RPBE": [0.2, 0.2, 0.2]}}}, "in_rev-vdW-DF2": {"apart": {"Al(N(CH3)2)(iPr-amd)*": "Al to 2 Al and 1 Ni; N to 1 Al", "Al(iPr-amd)*": "Al to 2 Al and 2 Ni", "N(CH3)2*": "N to 2 Al"}, "along_the_path": {"before": {"eV_against_the_top_on_the_structures_mesh": -0.96, "parting_Al1–N33_Å": 1.97, "bonded": "Al to 2 Al and 1 Ni; N to 1 Al"}, "top": {"eV_against_the_top_on_the_structures_mesh": 0.0, "parting_Al1–N33_Å": 3.09, "bonded": "Al to 2 Al and 2 Ni; N to 1 Al"}, "after": {"eV_against_the_top_on_the_structures_mesh": -0.06, "parting_Al1–N33_Å": 3.3, "bonded": "Al to 2 Al and 2 Ni; N to 1 Al and 1 Ni"}}, "at_the_top": {"bonds_to_the_slab_Å": {"Al1–Ni(s)": [2.35, 2.44], "Al1–Al(s)": [2.89, 2.97], "N33–Al(s)": [1.93]}, "own_bonds_Å": {"Al1–C6": 2.35, "C2–C6": 1.5, "Al1–N7": 1.94, "C6–N7": 1.34, "N7–C8": 1.46, "C8–C10": 1.53, "C8–C14": 1.53, "Al1–N18": 1.94, "C6–N18": 1.35, "N18–C19": 1.46, "C19–C21": 1.53, "C19–C25": 1.53, "C29–N33": 1.47, "N33–C34": 1.47}, "bader_charge_e": 0.27, "bader_charges_e": {"Al1": 1.87, "C2": 0.02, "C6": 0.96, "N7": -1.36, "C8": 0.37, "C10": 0.03, "C14": 0.01, "N18": -1.36, "C19": 0.38, "C21": 0.02, "C25": 0.01, "C29": 0.31, "N33": -1.28, "C34": 0.3}, "work_function_eV": {"clean": 4.87, "with_it": 3.6}, "d_band_centre_of_the_bonded_atoms_when_clean_eV": -1.54, "largest_move_of_a_slab_atom_Å": 0.33, "wavenumbers_cm-1": "27 35 48 61 66 75 82 86 91 99 112 124 139 154 185 190 209 214 229 234 240 248 260 266 280 283 294 347 374 396 420 431 464 488 501 535 573 667 783 822 862 893 899 901 909 923 926 999 1011 1019 1070 1073 1104 1107 1114 1115 1119 1147 1159 1195 1230 1297 1314 1330 1340 1346 1349 1351 1367 1369 1376 1397 1403 1406 1414 1422 1423 1429 1431 1431 1439 1441 1442 1445 1448 1451 1455 1499 2856 2858 2866 2903 2909 2924 2925 2932 2933 2934 2948 2957 2961 2991 2999 3003 3003 3005 3010 3012 3016 3029 3096", "structure_Å": "Al1 0.00 0.00 1.91; C2 0.85 0.64 5.60; H3 1.79 0.18 5.91; H4 0.05 0.31 6.28; H5 0.94 1.74 5.71; C6 0.50 0.29 4.19; N7 1.23 -0.44 3.34; C8 2.60 -0.93 3.50; H9 2.83 -1.37 2.51; C10 2.74 -2.07 4.52; H11 2.59 -1.73 5.55; H12 3.76 -2.49 4.45; H13 2.03 -2.88 4.30; C14 3.62 0.19 3.73; H15 4.64 -0.20 3.59; H16 3.47 1.00 3.00; H17 3.55 0.62 4.74; N18 -0.65 0.69 3.60; C19 -1.60 1.61 4.22; H20 -1.56 1.47 5.31; C21 -3.02 1.29 3.76; H22 -3.30 0.26 4.01; H23 -3.74 1.98 4.23; H24 -3.11 1.41 2.67; C25 -1.23 3.06 3.90; H26 -1.91 3.76 4.41; H27 -0.20 3.30 4.20; H28 -1.31 3.25 2.81; C29 -2.64 -2.61 2.67; H30 -2.93 -3.57 3.13; H31 -2.50 -1.87 3.48; H32 -3.48 -2.27 2.04; N33 -1.41 -2.75 1.88; C34 -0.36 -3.24 2.79; H35 -0.62 -4.26 3.16; H36 0.61 -3.32 2.27; H37 -0.25 -2.58 3.66; Al(s) 1.05 -1.90 -0.13; Al(s) -1.46 1.50 -0.08; Ni(s) -1.25 -0.99 0.07; Ni(s) 0.94 0.64 -0.15; Al(s) -1.45 -3.57 0.14"}}, "notes": ["Whatever has over nine atoms other than H is in a wider cell than the rest. Each energy is taken against its own cell's clean slab."], "doubts": ["Some of these results are doubtful; see the notes after them."], "notes_on_the_results": {"doubts": ["On a rigid slab the saddle has no imaginary mode, so its lowest one is left out of the rates."]}, "run_times": ["a search for a fragment's poses with the learned potential PET-MAD (149 atoms): 1,382 s on 16 vCPUs (AMD EPYC).", "a search for a step's saddles with the learned potential PET-MAD (149 atoms): 2,309 s on 16 vCPUs (Intel Xeon).", "rev-vdW-DF2 search for a saddle and its ends in our DFT code, with the learned potential PET-MAD choosing the steps, 2 runs (149 atoms): 1,409 to 2,738 s each on 16 vCPUs (AMD EPYC, Intel Xeon).", "rev-vdW-DF2 relaxation of a slab in our DFT code (112 atoms): 39 s on 16 vCPUs (AMD EPYC).", "rev-vdW-DF2 single point on a slab in our DFT code, with a search for lower electronic states, 3 runs (112 to 149 atoms): 30 to 735 s each on 16 vCPUs (AMD EPYC, Intel Xeon).", "r²SCAN+rVV10 single point on a slab in our DFT code, with a search for lower electronic states, 2 runs (112 to 149 atoms): 181 to 279 s each on 16 vCPUs (AMD EPYC).", "optB88-vdW single point on a slab in our DFT code, with a search for lower electronic states, 2 runs (112 to 149 atoms): 49 to 87 s each on 16 vCPUs (AMD EPYC).", "RPBE single point on a slab in our DFT code, with a search for lower electronic states, 2 runs (112 to 149 atoms): 39 to 72 s each on 16 vCPUs (AMD EPYC).", "searches for saddles and their ends with a learned potential, and not DFT (149 atoms): 24 s on one shared H100.", "rev-vdW-DF2 force constants of an adsorbate by finite differences in our DFT code, 7 runs (149 atoms): 707 to 3,355 s each on 16 vCPUs (AMD EPYC, Intel Xeon)."]}